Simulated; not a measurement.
{"formula": "Mn6Ge2CN", "space_group": "P-4m2", "property": "plasma frequency and Fermi velocity", "method": {"name": "r²SCAN", "program": "The DFT code and BoltzTraP2 26.3.1", "known_error": "In our tests on 28 metals, its plasma frequencies missed the measured ones by 13% in the median and were mostly too high, most of all in the magnets Fe and FeSn, at 1.7 and 2.6 times the measured."}, "notes": ["BoltzTraP2 interpolated the bands from 661 irreducible k-points. The sums over the Fermi surface are at 300 K, without spin–orbit coupling. The plasma frequency is Drude's, unscreened. All electrons are taken to have one mean free path λ, which isn't calculated. Correlations that make electrons heavier are left out.", "These are the figures of the magnetic order that is given, and can change much with that order.", "The remaining notes are on the crystal's structure and ground state.", "A non-collinear magnetic order, of which none was calculated, may be lower.", "r²SCAN can give a metal moments that are too large, or that the real one lacks, and can choose the wrong order.", "r²SCAN's large moments on Mn made several metals' volumes over 5% too large in our tests."], "caution": "The crystal's structure or ground state is in some doubt; see the notes after the results.", "structure": {"cell": {"a": 4.042, "c": 7.865}, "sites": [["Mn", "2e", 0, 0, 0.2497], ["Mn", "2g", 0, 0.5, 0.0179], ["Mn", "2g", 0, 0.5, 0.4826], ["Ge", "2f", 0.5, 0.5, 0.2468], ["C", "1a", 0, 0, 0], ["N", "1d", 0, 0, 0.5]], "relaxed_in": "r²SCAN", "starting_structure": "a calculated one from the Alexandria database"}, "values": {"plasma_frequency_eV": 3.43, "rms_fermi_velocity_1e5_m_per_s": 4.04, "resistivity_times_mean_free_path_1e-16_ohm_m2": 18.2, "lowest_plasma_frequency_eV": 3.3, "highest_plasma_frequency_eV": 3.68, "resistivity_times_mean_free_path_along_best_axis_1e-16_ohm_m2": 17.6, "resistivity_times_mean_free_path_along_worst_axis_1e-16_ohm_m2": 18.5}, "ground_state": {"method": "r²SCAN", "program": "dft", "energy_above_hull_meV_per_atom": 11, "magnetic_order": "antiferromagnetic"}, "notes_on_the_results": {"notes": ["The plasma frequency is 3.30 eV in the ab plane and 3.68 along c, with a root mean square of 3.43. On their own k-mesh, these sums have 0.36 states per eV and atom at the Fermi level.", "The resistivity times λ is 18.5 × 10⁻¹⁶ Ω m² in the ab plane and 17.6 along c, with a harmonic mean of 18.2.", "The remaining notes are on the crystal's structure and ground state.", "The crystal's relaxation began in space group P4/mmm with 10 atoms in the primitive cell, and didn't keep that symmetry.", "Against the structure on which the magnetic orders were first compared, the lowest one's relaxation strains the crystal by up to 2.8% and shifts atoms by up to 0.14 Å."]}, "run_times": {"this_property": ["r²SCAN single point with band energies, 5 runs (10 atoms, 648 k-points, spin-polarised): from 24 s (bands at 107 k-points) to 68 s (bands at 320 k-points) on 16 vCPUs, summing to 3.3 min.", "BoltzTraP2, band interpolation and Boltzmann transport, 3 runs (10 atoms, 14 bands): from 6 s (107 irreducible k-points) to 8 s (661 irreducible k-points) on 4 vCPUs (AMD EPYC), summing to 21 s.", "Together these used 54 vCPU-minutes."]}}